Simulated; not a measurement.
{"material": "amorphous Al₀.₅Ca₀.₅O₀.₇₆N₀.₃₃ on 4H-SiC", "family": "amorphous insulators on GaN and silicon carbide", "design": {"channel": "4H-SiC", "host": "Al", "guest": "Ca", "share": 0.5, "nitrogen": 0.3}, "what": "one cell of amorphous Al₀.₅Ca₀.₅O₀.₇₆N₀.₃₃", "formula": "Al29Ca29N19O44", "method": "Quenched from the melt with the learned potential PET-MAD, which also gave the vibrations, and relaxed with its cell in r²SCAN (our DFT code). The gap with vibrations is from one snapshot, so its difference from the gap at rest is noisy. A gap is at Γ. It passes over one filled level for every 20 anions, and up to as many empty ones that are spread over fewer than ten atoms. Our DFT code is version 0.2.0, and VASP is version 6.6.1, in our patched build r10. PET-MAD gives forces in two ways, as the gradient of its energy and by a quicker direct prediction, which needn't agree with it. This cell was quenched with the gradient, and the glasses in the method's own check against measurements with the direct forces. The optical permittivity is from r²SCAN in VASP.", "check_against_measurements": {"summary": "Barriers for holes were compared with 18 photoemission values from three groups, mostly of simple oxides on GaN. A change of insulator within one group's values was 0.63 eV off, against 1.03 eV for predicting no change, but among the metal oxides alone it was hardly better than predicting no change. Barriers for electrons failed the same check (1.6 eV off, no better than no change), and oxynitrides, the interface's own dipole and the other properties are unchecked.", "properties": {"barrier for holes": {"bar": "missed, with an error in a change of 0.63 eV, where 0.5 was allowed and predicting no change gives 1.03", "least_change_taken_as_resolved": "0.65 eV"}}, "failed": {"barrier for electrons": "an error in a change of 1.63 eV, against a bar of 0.50 and 1.60 for predicting no change"}}, "known_limit": "Against 12 measured cases on GaN and SiC, ten of this method's conduction edges were within about 0.8 eV, as often high as low. MgO's was about 3 eV too low, and that of an oxide of Al and Ti 1.5 eV too high. So a change in the barrier for electrons between insulators was no better than predicting none.", "caveats": ["By our own rule, a cell is partly crystallised if its cations' strongest Bragg peak is over half a perfect crystal's. Glassy ones have 0.15 to 0.4 of it, and some lie between.", "The hybrid's gaps of these glasses can miss those of real films by about 2 eV either way. Silica's is 9.9 eV against a measured 8.9 (Afanas'ev and Stesmans, 2000), and MgO's barriers on GaN are 2.3 eV for holes and 0.1 for electrons, against a measured 1.2 and 2.8 (Supardan and colleagues, 2019)."], "quench_ps": 13.8, "partly_crystallised": false, "density_g_cm3": 2.965, "optical_permittivity_zz": 3.44, "gap_ev": {"r2scan": 2.704, "hse06": 3.493, "dielectric_dependent_pbe0": 4.539, "dielectric_dependent_pbe0_with_vibrations": 4.255}, "cations": {"Al": {"anions_around": 4.103, "median_bond_angstrom": 1.835}, "Ca": {"anions_around": 5.828, "median_bond_angstrom": 2.403}}, "largest_force_left_ev_angstrom": 0.021, "structure_from_learned_potential": {"lattice_angstrom": [[11.778, 0.0, 0.0], [0.0, 11.778, 0.0], [0.0, 0.0, 11.778]], "sites_fractional": [["O", 0.2148, 0.4986, 0.1898], ["Ca", 0.6754, 0.9292, 0.5214], ["O", 0.1146, 0.3426, 0.323], ["O", 0.6788, 0.1963, 0.1439], ["Al", 0.6119, 0.4502, 0.3431], ["O", 0.1973, 0.3735, 0.6152], ["Al", 0.1985, 0.228, 0.2335], ["O", 0.0807, 0.744, 0.328], ["Al", 0.3596, 0.0095, 0.1701], ["N", 0.6242, 0.7955, 0.3195], ["O", 0.8409, 0.2017, 0.301], ["O", 0.8889, 0.4626, 0.8644], ["Ca", 0.3913, 0.3773, 0.5827], ["N", 0.0838, 0.9626, 0.0679], ["Al", 0.7692, 0.8421, 0.057], ["O", 0.4872, 0.9283, 0.4867], ["Al", 0.5426, 0.4176, 0.8239], ["Al", 0.2062, 0.8631, 0.0204], ["Al", 0.3905, 0.8998, 0.8392], ["Al", 0.4719, 0.8469, 0.3599], ["Ca", 0.8915, 0.0517, 0.4229], ["Ca", 0.6528, 0.57, 0.6253], ["Ca", 0.0304, 0.5709, 0.2583], ["Al", 0.2431, 0.4332, 0.3299], ["Ca", 0.4105, 0.2686, 0.9865], ["Al", 0.1953, 0.7177, 0.4228], ["Ca", 0.867, 0.1276, 0.1245], ["O", 0.7007, 0.7479, 0.5643], ["Al", 0.69, 0.1957, 0.2974], ["O", 0.1761, 0.7657, 0.563], ["O", 0.3844, 0.0906, 0.0452], ["Al", 0.6389, 0.9442, 0.2617], ["O", 0.3721, 0.1812, 0.5907], ["N", 0.7897, 0.6701, 0.7842], ["Ca", 0.6172, 0.7723, 0.8379], ["O", 0.0465, 0.1717, 0.2234], ["Ca", 0.2043, 0.194, 0.4855], ["Al", 0.3865, 0.5953, 0.4319], ["N", 0.5891, 0.2893, 0.3734], ["N", 0.4496, 0.4858, 0.3289], ["Ca", 0.7736, 0.0416, 0.7656], ["O", 0.6502, 0.1433, 0.8723], ["Ca", 0.7644, 0.2871, 0.594], ["Al", 0.9758, 0.2728, 0.3314], ["N", 0.9052, 0.4219, 0.3328], ["O", 0.8682, 0.2043, 0.7327], ["O", 0.6649, 0.1064, 0.6025], ["N", 0.869, 0.4914, 0.5892], ["O", 0.4371, 0.7876, 0.7395], ["O", 0.2367, 0.074, 0.2376], ["N", 0.484, 0.9664, 0.2481], ["Al", 0.706, 0.7088, 0.4219], ["Ca", 0.7635, 0.2963, 0.8646], ["O", 0.8805, 0.3179, 0.0679], ["O", 0.0074, 0.9623, 0.3078], ["O", 0.506, 0.5722, 0.8296], ["N", 0.6809, 0.5521, 0.4293], ["Ca", 0.8991, 0.7572, 0.5759], ["N", 0.216, 0.5566, 0.4219], ["Ca", 0.2035, 0.0922, 0.9631], ["Ca", 0.227, 0.3725, 0.8017], ["Al", 0.8693, 0.8079, 0.8204], ["Ca", 0.5003, 0.8056, 0.0973], ["N", 0.6825, 0.4493, 0.1943], ["Ca", 0.5792, 0.0543, 0.017], ["Ca", 0.2694, 0.6931, 0.1923], ["Al", 0.8932, 0.5577, 0.7339], ["O", 0.4218, 0.334, 0.7892], ["O", 0.201, 0.1791, 0.7952], ["N", 0.4255, 0.5774, 0.5828], ["O", 0.674, 0.7213, 0.0433], ["N", 0.8873, 0.7984, 0.1564], ["O", 0.6846, 0.054, 0.3551], ["O", 0.899, 0.5287, 0.1038], ["Ca", 0.1102, 0.8507, 0.7302], ["O", 0.6403, 0.3809, 0.7148], ["Al", 0.211, 0.4169, 0.0672], ["Al", 0.9427, 0.8227, 0.3113], ["Al", 0.095, 0.0236, 0.2092], ["Ca", 0.1892, 0.5823, 0.6271], ["O", 0.9991, 0.2138, 0.4779], ["N", 0.92, 0.9114, 0.7069], ["O", 0.3117, 0.8724, 0.1253], ["Al", 0.0051, 0.8228, 0.0592], ["Ca", 0.5332, 0.1684, 0.7262], ["N", 0.2415, 0.8962, 0.8769], ["Al", 0.4504, 0.3252, 0.2989], ["O", 0.3993, 0.655, 0.0454], ["O", 0.772, 0.8876, 0.9112], ["Al", 0.2904, 0.1048, 0.6973], ["O", 0.2201, 0.2708, 0.0892], ["O", 0.3331, 0.4459, 0.9861], ["O", 0.482, 0.3183, 0.152], ["Al", 0.6271, 0.3325, 0.1027], ["Ca", 0.7552, 0.6497, 0.2037], ["O", 0.0972, 0.4451, 0.9751], ["Al", 0.8333, 0.5194, 0.4378], ["O", 0.5069, 0.8935, 0.9335], ["N", 0.6068, 0.3947, 0.9627], ["Ca", 0.3412, 0.8709, 0.5821], ["O", 0.4022, 0.024, 0.753], ["O", 0.1917, 0.0287, 0.6146], ["Ca", 0.0395, 0.406, 0.5188], ["Ca", 0.0253, 0.1152, 0.6873], ["Al", 0.835, 0.4133, 0.1907], ["Ca", 0.4831, 0.5098, 0.1297], ["Ca", 0.5026, 0.1132, 0.4518], ["O", 0.8495, 0.8699, 0.4257], ["Al", 0.9512, 0.4322, 0.9967], ["N", 0.311, 0.2814, 0.3387], ["Al", 0.3701, 0.5779, 0.9217], ["Al", 0.4061, 0.64, 0.72], ["O", 0.9822, 0.7842, 0.9151], ["O", 0.1333, 0.7339, 0.0657], ["O", 0.8616, 0.6627, 0.3735], ["Ca", 0.737, 0.5632, 0.9481], ["O", 0.7068, 0.9586, 0.1282], ["N", 0.3509, 0.7465, 0.3781], ["N", 0.2769, 0.5973, 0.8025], ["O", 0.0261, 0.6289, 0.7211], ["Ca", 0.1034, 0.635, 0.8973]]}, "structure_after_r2scan": {"lattice_angstrom": [[11.645, 0.296, 0.24], [0.296, 11.875, -0.317], [0.24, -0.317, 11.826]], "sites_fractional": [["O", 0.2263, 0.5078, 0.1885], ["Ca", 0.6706, 0.9371, 0.5031], ["O", 0.1109, 0.3632, 0.31], ["O", 0.687, 0.1982, 0.1425], ["Al", 0.5994, 0.4463, 0.3485], ["O", 0.2021, 0.374, 0.6121], ["Al", 0.1964, 0.2373, 0.2351], ["O", 0.0756, 0.7442, 0.3246], ["Al", 0.363, 0.0083, 0.1597], ["N", 0.6196, 0.7917, 0.333], ["O", 0.8374, 0.191, 0.3104], ["O", 0.8855, 0.4678, 0.8708], ["Ca", 0.4033, 0.3708, 0.5567], ["N", 0.0724, 0.9757, 0.0623], ["Al", 0.7677, 0.8398, 0.0551], ["O", 0.4706, 0.9335, 0.4879], ["Al", 0.5501, 0.4086, 0.8238], ["Al", 0.2021, 0.8761, 0.0026], ["Al", 0.3904, 0.9066, 0.8259], ["Al", 0.4598, 0.84, 0.3653], ["Ca", 0.8922, 0.0647, 0.4449], ["Ca", 0.6566, 0.553, 0.6405], ["Ca", 0.0284, 0.5573, 0.2734], ["Al", 0.2494, 0.4397, 0.3271], ["Ca", 0.426, 0.2635, 0.9753], ["Al", 0.1815, 0.7149, 0.4272], ["Ca", 0.8789, 0.1367, 0.1221], ["O", 0.6857, 0.7618, 0.5755], ["Al", 0.6859, 0.189, 0.2979], ["O", 0.1571, 0.7636, 0.5686], ["O", 0.4041, 0.0876, 0.0433], ["Al", 0.6203, 0.9331, 0.2608], ["O", 0.3874, 0.1839, 0.5859], ["N", 0.783, 0.6709, 0.7814], ["Ca", 0.6238, 0.799, 0.7675], ["O", 0.0451, 0.1833, 0.2224], ["Ca", 0.1957, 0.2028, 0.5068], ["Al", 0.3741, 0.5954, 0.4379], ["N", 0.5768, 0.2878, 0.3711], ["N", 0.4297, 0.4774, 0.3356], ["Ca", 0.8002, 0.0396, 0.7584], ["O", 0.6562, 0.1444, 0.8538], ["Ca", 0.826, 0.2823, 0.615], ["Al", 0.9658, 0.2774, 0.3325], ["N", 0.89, 0.4188, 0.3315], ["O", 0.9097, 0.188, 0.7597], ["O", 0.7318, 0.1017, 0.5921], ["N", 0.8663, 0.4878, 0.592], ["O", 0.427, 0.7862, 0.7245], ["O", 0.2362, 0.0822, 0.2206], ["N", 0.4625, 0.9499, 0.2554], ["Al", 0.6848, 0.6974, 0.4379], ["Ca", 0.7725, 0.2902, 0.876], ["O", 0.8747, 0.3225, 0.0651], ["O", 0.0227, 0.9747, 0.3134], ["O", 0.5056, 0.563, 0.822], ["N", 0.6602, 0.5442, 0.447], ["Ca", 0.9, 0.7618, 0.568], ["N", 0.1995, 0.5574, 0.428], ["Ca", 0.2183, 0.1077, 0.9774], ["Ca", 0.2398, 0.3704, 0.7974], ["Al", 0.8647, 0.8006, 0.8261], ["Ca", 0.504, 0.8041, 0.0729], ["N", 0.6699, 0.4534, 0.2002], ["Ca", 0.5946, 0.0373, 0.9845], ["Ca", 0.2584, 0.7157, 0.1872], ["Al", 0.8926, 0.5553, 0.7369], ["O", 0.4372, 0.3271, 0.78], ["O", 0.2294, 0.1837, 0.8091], ["N", 0.4077, 0.5708, 0.5851], ["O", 0.6864, 0.7174, 0.0526], ["N", 0.8852, 0.8186, 0.1637], ["O", 0.66, 0.0513, 0.3452], ["O", 0.9004, 0.53, 0.1183], ["Ca", 0.1095, 0.7997, 0.7536], ["O", 0.6644, 0.3731, 0.7221], ["Al", 0.214, 0.4182, 0.0675], ["Al", 0.9512, 0.8455, 0.3081], ["Al", 0.0951, 0.0348, 0.2058], ["Ca", 0.1972, 0.5737, 0.6301], ["O", 0.9951, 0.2367, 0.4749], ["N", 0.9343, 0.8888, 0.7212], ["O", 0.3093, 0.8814, 0.1017], ["Al", 0.0023, 0.8342, 0.0605], ["Ca", 0.5615, 0.173, 0.6974], ["N", 0.235, 0.92, 0.8617], ["Al", 0.4448, 0.3192, 0.2943], ["O", 0.4017, 0.6525, 0.0475], ["O", 0.7648, 0.8939, 0.9143], ["Al", 0.3154, 0.1122, 0.6957], ["O", 0.2285, 0.2757, 0.0927], ["O", 0.3319, 0.4445, 0.9763], ["O", 0.4775, 0.3176, 0.1482], ["Al", 0.6263, 0.3328, 0.1052], ["Ca", 0.7604, 0.6634, 0.2111], ["O", 0.0952, 0.4392, 0.9819], ["Al", 0.8185, 0.5124, 0.445], ["O", 0.5088, 0.8829, 0.9107], ["N", 0.6039, 0.3913, 0.9657], ["Ca", 0.3217, 0.8726, 0.5813], ["O", 0.4261, 0.0252, 0.7455], ["O", 0.2096, 0.046, 0.6143], ["Ca", 0.0488, 0.423, 0.5103], ["Ca", 0.0666, 0.0657, 0.7491], ["Al", 0.8253, 0.4203, 0.1923], ["Ca", 0.467, 0.509, 0.1397], ["Ca", 0.461, 0.1029, 0.4125], ["O", 0.8599, 0.8816, 0.4301], ["Al", 0.9458, 0.4345, 0.0005], ["N", 0.3064, 0.2764, 0.344], ["Al", 0.3697, 0.5769, 0.923], ["Al", 0.4006, 0.6405, 0.7229], ["O", 0.9663, 0.7717, 0.9281], ["O", 0.1373, 0.7503, 0.0508], ["O", 0.8418, 0.6531, 0.3939], ["Ca", 0.7113, 0.5704, 0.9358], ["O", 0.6722, 0.9413, 0.123], ["N", 0.3396, 0.7425, 0.3842], ["N", 0.2716, 0.6122, 0.8137], ["O", 0.0306, 0.6094, 0.7326], ["Ca", 0.091, 0.6169, 0.9129]]}, "run_times": ["r²SCAN and HSE06 on the channel's crystal in our DFT code (8 atoms): 8 s on 16 vCPUs (Intel Xeon).", "melt and quench of the insulator on the channel with PET-MAD, 10 runs (295 atoms): 823 to 1,951 s each on 16 vCPUs (AMD EPYC, Intel Xeon).", "r²SCAN relaxation of the stack in our DFT code, 10 runs (391 atoms): 175 to 945 s each on 16 vCPUs (AMD EPYC, Intel Xeon).", "melt, quench and vibrations of the glass with PET-MAD, on its energy's gradient, 6 runs (121 atoms): 3,616 to 4,024 s each on 4 vCPUs (AMD EPYC).", "r²SCAN relaxation of the glass in our DFT code, 6 runs (121 atoms): 118 to 326 s each on 16 vCPUs (AMD EPYC, Intel Xeon).", "levels of the glass in our DFT code, once with HSE06 and twice with dielectric-dependent PBE0, 6 runs (121 atoms): 220 to 480 s each on 16 vCPUs (AMD EPYC, Intel Xeon)."]}